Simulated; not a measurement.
{"formula": "Bi2O2S", "space_group": "I4/mmm", "property": "point defect", "of": {"defect": "O vacancy"}, "method": {"name": "DD-RSH-CAM supercell at one k-point, with the atoms held where r²SCAN left them after a search in PBEsol, and corrected for its size", "program": "VASP 6.6.1, with our DFT code for the band gap and the permittivities, and pydefect 0.10.1 for the correction", "known_error": "Seven anion vacancies' levels were 0.2 eV from measured ones on average."}, "notes": ["The remaining notes are on the crystal's structure and ground state.", "Without spin–orbit coupling, the gap in r²SCAN of a compound of Pb, Bi or Po can be far wider than the real one, as it is in PbTe and Bi₂Te₃.", "With spin–orbit coupling a gap in r²SCAN is usually too narrow, so it needn't be nearer the real one than the gap without."], "caution": "Some of these results are doubtful; see the notes after them.", "values": {"host_band_gap_eV": 1.52, "stable_charges": [2, 1, 0], "further_charges_may_be_stable": true, "transition_levels": [{"charges": "+2/+1", "above_valence_band_eV": 1.52, "below_conduction_band_eV": 0.0, "kind": "shallow donor"}, {"charges": "+1/0", "above_valence_band_eV": 1.52, "below_conduction_band_eV": 0.0, "kind": "shallow donor"}]}, "structure": {"cell": {"a": 3.839, "c": 12.029}, "sites": [["Bi", "4e", 0, 0, 0.356], ["O", "4d", 0, 0.5, 0.25], ["S", "2a", 0, 0, 0]], "relaxed_in": "r²SCAN", "starting_structure": "a calculated one from the Alexandria database"}, "ground_state": {"method": "r²SCAN", "program": "our DFT code", "energy_above_hull_meV_per_atom": 0, "magnetic_order": "none"}, "notes_on_the_results": {"notes": ["By its imaginary polar vibration the perfect crystal would distort at 0 K, and these numbers are for the undistorted form.", "Charges from +2 to 0 were calculated, in a supercell of 60 atoms whose images lie 10.9 Å apart. There, at one mean-value k-point, away from Γ, VASP relaxed six defect structures with PBEsol, and then, with r²SCAN, the best at each charge that the defect held. A relaxation stops, often at its first step in the second functional, once it is predicted to gain under 4 meV more in the first or 8 meV in the second, and that gain is counted. One that runs out of steps may have up to 50 meV left. The size correction (after Kumagai and Oba) uses a static permittivity taken as over 200. In our DFT code's perturbation theory with r²SCAN a polar vibration is imaginary, at 36i cm⁻¹, so the crystal has no static permittivity of its own, and that vibration is taken as real and very soft.", "VASP then ran DD-RSH-CAM on three of the defect's structures and on the perfect cell, with the atoms held. Those are the states that were stable in r²SCAN or might become so, and the hybrid hasn't tested any other charge. The valence-band top is the perfect cell's highest level, moved by r²SCAN's step from its k-point to the true top, and the gap of 1.5 eV is DD-RSH-CAM's by our DFT code. These values leave out spin–orbit coupling, which narrows the ground state's gap by 0.27 eV. DD-RSH-CAM's share of exact exchange falls from 100% at short range to 10% at long range, which is the inverse of the crystal's electronic permittivity, and is half way between at 0.4 Å.", "As the Fermi level rises through the gap, the defect's charge goes from +2 to +1, then 0. (+2/+1) is shallow: no deeper state of its electron was found, and a hydrogen-like model with a calculated band mass of 0.22 free-electron masses binds it by under 0.01 eV. (+1/0) is shallow: no deeper state of its electron was found, and a hydrogen-like model with a calculated band mass of 0.22 free-electron masses binds it by under 0.01 eV. No negative state was found to be stable in the gap.", "Counting from the valence-band top, the study from r²SCAN's energies, in HSE06's gap of 1.6 eV, has (+2/0) at 1.52 eV. That puts (+2/0) 0.04 eV below HSE06's conduction-band bottom.", "At a charge of +2, its 4 nearest Bi (at first 2.30 Å away) move about 0.3 Å outwards, and its 4 nearest O (at first 2.71 Å away) move about 0.05 Å inwards.", "No run was made at a negative charge, since the search stops where PBEsol shows no level of the defect's own for more electrons, so such a state isn't ruled out.", "A shallow level's depth isn't the hybrid's own, since the model takes its mass and permittivity from the study in r²SCAN. In our tests on nine oxides of Zn, Cd or main-group metals, DD-RSH-CAM's gap was always wider than the measured one, by 0.7 eV on average. So this gap may be too wide, and levels may lie nearer one edge or both than is given.", "Another form of this crystal is 3 meV per atom lower, so this one may be unstable to a distortion that this supercell can't hold."]}, "run_times": {"this_property": ["Our DFT code, r²SCAN DFPT permittivity and Born charges with their ground state (5 atoms, 147 k-points, 784-point k-mesh for the density and further k-points of its own for the field's response): 36 s on 4 vCPUs (AMD EPYC).", "Our DFT code, RPA@r²SCAN dielectric matrix at one q-point with its ground state (5 atoms, 9 k-points, 796 empty bands, 150 eV screening cutoff): 8 s on 4 vCPUs (AMD EPYC).", "Our DFT code, DD-RSH-CAM single point (5 atoms, 147 k-points): 20 s on 16 vCPUs (AMD EPYC).", "Our DFT code, DD-RSH-CAM's screened stand-in single point with band energies (5 atoms, 147 k-points, bands at 6 k-points): 61 s on 16 vCPUs (AMD EPYC).", "Our DFT code, r²SCAN single point, 2 runs (5 atoms): 5 s (100 k-points) and 6 s (400 k-points) on 4 vCPUs (AMD EPYC).", "Our DFT code, HSE06 single point with band energies (5 atoms, 147 k-points, bands at 6 k-points): 42 s on 16 vCPUs (AMD EPYC).", "Our DFT code, r²SCAN single point with band energies (5 atoms, 243 k-points, bands at 4 k-points): 6 s on 4 vCPUs (AMD EPYC).", "Our DFT code, r²SCAN DFPT Γ-point phonons, permittivity and Born charges with their ground state (5 atoms, 147 k-points, 784-point k-mesh for the density and further k-points of its own for the field's response): 39 s on 4 vCPUs (AMD EPYC).", "Our DFT code, r²SCAN DFPT Γ-point phonons with their ground state (5 atoms, 800 k-points): 16 s on 16 vCPUs (AMD EPYC).", "pydefect, finite-size charge corrections, 8 runs: 2 to 3 s each on 4 vCPUs (AMD EPYC), summing to 20 s.", "Its runs, timed or not, include those on the perfect crystal, and the semilocal search for the defect's structures."]}}